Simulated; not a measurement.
{"formula": "Sc3CuN", "space_group": "Cmcm", "property": "magnetic moments under pressure", "method": {"name": "r²SCAN, from cells of slightly less and more volume with the shape and atoms relaxed, at 0 K", "program": "dft", "known_error": "In our tests of r²SCAN on three strongly magnetic metals, the net moment's fall with pressure was within 12% of the measured one in two of them, but three times too small in YFe₂, and in 29 crystals whose d ln m/d ln V was 1 or more, another meta-GGA found no magnetic order in half, and typically differed by a factor of two in the rest."}, "caution": "The crystal's structure or ground state is in some doubt; see the notes after the results.", "structure": {"cell": {"a": 3.245, "b": 11.557, "c": 8.709}, "sites": [["Sc", "4c", 0, 0.0569, 0.25], ["Sc", "8f", 0, 0.3748, 0.0574], ["Cu", "4c", 0, 0.7473, 0.25], ["N", "4a", 0, 0, 0]], "relaxed_in": "r²SCAN", "starting_structure": "a calculated one from the Open Quantum Materials Database"}, "values": {"log_moment_slope_with_log_volume": 0.3, "hydrostatic_bulk_modulus_GPa": 108}, "ground_state": {"method": "r²SCAN", "program": "dft", "energy_above_hull_meV_per_atom": 67, "magnetic_order": "ferromagnetic", "kind_of_order_is_decided_in_this_method": false}, "notes_on_the_results": {"notes": ["With 2% less and more volume (steps of 0.02 in ln V), and the shape and atoms relaxed, in the same magnetic order, the pressure changes by +2.24 and −2.07 GPa, which is a bulk modulus of 108 GPa. Each 1% of volume changes a by 0.30%, b by 0.37% and c by 0.33%.", "The integral of the spin density's size, which is 0.28 μB per atom, changes by −0.62% when squeezed and by +0.56% when stretched, so d ln m/d ln V is 0.30. The net moment changes by −0.007 and +0.006 μB per formula unit.", "The remaining notes are on the crystal's structure and ground state.", "Another structure of this formula, one from OQMD in space group Imma, lies 66 meV per atom below the crystal.", "The magnetic order is undecided, since the lowest states are too close to rank with confidence. DFT often gives a metal weak moments that the real one lacks, so this one's may not be real."]}, "run_times": {"this_property": ["r²SCAN relaxation in a fixed cell, 6 runs (10 atoms, 600 k-points, spin-polarised): from 48 s (3 steps) to 86 s (4 steps) on 16 vCPUs (Intel Xeon), summing to 6.5 min."]}}